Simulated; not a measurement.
{"formula": "ScNi4Cd", "space_group": "F-43m", "property": "electric field gradients and quadrupole couplings", "method": {"name": "r²SCAN", "program": "our DFT code", "known_error": "In our tests on 74 crystals, 83 quadrupole couplings of various elements lay typically 10% from the measured ones, and within 25% four times in five, though small ones can be far off."}, "notes": ["The gradients are for atoms at rest. Vzz is the tensor's principal value of largest size. A coupling is the size of eQVzz/h, for the isotope's tabulated quadrupole moment Q (Stone, IAEA, INDC(NDS)-0833, 2021).", "The gradient at Ni is less sure than the known error says. In our repeats of gradients over 0.3 × 10²¹ V/m² that passed our other checks, our DFT code's and VASP's sizes differed by over a quarter at 17 of 48 sites of Ni and 12 of 44 of Ir, against 4% of all others."], "values": {"sites": {"Sc": {"Vzz_1e21_V_per_m2": 0.0}, "Ni": {"Vzz_1e21_V_per_m2": -2.0, "asymmetry": 0.0, "Vzz_axis": "along ⟨111⟩", "isotope": "61Ni", "quadrupole_coupling_size_MHz": 7.83, "highest_NQR_line_MHz": 3.91}, "Cd": {"Vzz_1e21_V_per_m2": 0.0}}}, "structure": {"cell": {"a": 6.815}, "sites": [["Sc", "4a", 0, 0, 0], ["Ni", "16e", 0.6245, 0.6245, 0.6245], ["Cd", "4c", 0.25, 0.25, 0.25]], "relaxed_in": "r²SCAN", "starting_structure": "a calculated one from the Materials Project"}, "ground_state": {"method": "r²SCAN", "program": "our DFT code", "energy_above_hull_meV_per_atom": 0, "magnetic_order": "none"}, "notes_on_the_results": {"notes": ["Among the atoms of Ni, Vzz lies along 4 different directions.", "By Löwdin's projections, Ni's d orbitals hold 8.91 electrons, and dxy + dx²−y² − (dxz + dyz)/2 − dz² is +0.12, with z along the axis of Vzz. These counts move charge from anions to cations, so they compare only between sites with like neighbours, and to about 0.03 electron. A positive imbalance makes Vzz more positive, but uneven p orbitals, which aren't counted, often outweigh it."]}, "run_times": {"this_property": ["Our DFT code, r²SCAN single point with electric field gradients, 2 runs (6 atoms): 15 s (13×13×13 k-mesh) and 26 s (17×17×17 k-mesh) on 4 vCPUs (AMD EPYC).", "Our DFT code, r²SCAN single point (6 atoms, 10×10×10 k-mesh): 9 s on 4 vCPUs (AMD EPYC).", "Together these used 3.3 vCPU-minutes."]}}